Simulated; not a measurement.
{"step": "Al(C2H5)Br2* → Al(C2H5)Br* + Br*", "face": "γ-TiAl(110)", "about": "Part of a network of reactions for the thermal atomic layer deposition of TiAl on itself. The slab was cut from the crystal at rev-vdW-DF2's lattice (a = 2.808, c = 4.064 Å), and is 8.4 Å thick, with its lowest 57% of atoms held and Al outermost. Its indices are those of the usual four-atom cell, whose a is √2 times that one. In rev-vdW-DF2 it had the lowest surface energy, by only 1 to 3%, of 8 endings of 5 low-index faces that aren't polar, each in its smallest cell, at chemical potentials midway between those of the film's equilibria with its two neighbouring solids. In rev-vdW-DF2's tests of this slab with Cl, CO and an adatom, a finer k-mesh than the energies' moved an energy of adsorption by up to 0.02 eV (1.3%), a wider cell (where the site was the same) by 0.02 eV (1.4%), and more held layers by 0.09 eV (6.0%), where the percentages are of those energies' mean size. The film is taken to be this form of the crystal, though it may grow in another, or be amorphous. The clean slab has no moment in rev-vdW-DF2, but r²SCAN+rVV10 has a magnetic state that is 5 meV an atom lower, which isn't used.", "method": "Plane-wave PAW DFT in our DFT code. rev-vdW-DF2 made the structures and vibrations, from starts that learned potentials proposed, and r²SCAN+rVV10, optB88-vdW and RPBE are single points on those structures. optB88-vdW is close kin to rev-vdW-DF2, so their agreement shows little, and RPBE has no dispersion, so it binds large fragments too weakly. A star marks what is adsorbed. Each fragment is alone in its cell on a clean face, where a film that grows is crowded and rough. Energies are electronic, with no zero-point energy unless they say so. The slab is Al48Ti36, with its lowest 48 atoms held, in a cell of 1.37 nm² by 27.5 Å, with a dipole correction. Its k-mesh is 2×2 shifted for structures and 3×3 for energies, which are extrapolated from a Gaussian smearing of 0.2 eV. Each energy had a search for lower electronic states. rev-vdW-DF2's also tested for a magnet, and the other methods have spin only where it found one. Wavenumbers are with the slab held still, so by the reduced mass the stretch of a bond to one of its atoms is too low, by up to about half where that atom is much the lighter. Reactants and products are each at their lowest found, and apart, from runs that aren't among those timed here. Free molecules and solids were relaxed in rev-vdW-DF2 too, in cells and meshes of their own, and each method has one cutoff for them and the slab. Atoms count as bonded within 1.22 times the sum of their covalent radii plus 0.1 Å, and hollows of different stacking aren't told apart.", "search": "The learned potential PET-MAD began 18 scans and 40 guesses with the bonds half made, and refined the lowest, which it also tried at 24 other places. Another learned potential climbed from 32 copies of the lowest tops. DFT tried 4 of the lowest paths, and a lower one may exist. Moves between sites and conformers are taken to be faster than the step. One calculator jumped between all these structures, which is the likely cause of any warning on its trajectory's energy.", "known_errors": ["Against 15 barriers of small molecules on Ru, Rh, Ir and NiAl, derived from measurements (three are those of functionals that match molecular beams, one of them RPBE), the mean absolute error was 0.41 eV (46% of the mean size) in rev-vdW-DF2, 0.50 (55%) in r²SCAN+rVV10, 0.35 (39%) in optB88-vdW and 0.16 (18%) in RPBE. On average rev-vdW-DF2 put the 7 from the gas 0.56 eV (77%) too low, the 5 splittings on the surface 0.29 eV (31%) too low and the 3 recombinations 0.28 eV (22%) too high. In rev-vdW-DF2, 29 differences between them of over 0.2 eV (0.87 on average) were 58% off, and 86% had the right sign. So rev-vdW-DF2 missed our pass mark (0.2 eV and 25%, with differences under 50% off and 85% right in sign). RPBE met it. Trends between faces are barely tested. No measured case had a halogen, a precursor or a large ligand, or was on Mo or a silicide.", "In all 26 whole reactions that were checked against tabulated enthalpies (of metal halides, carbonyls and RuO₄), all four methods put the way from the gaseous precursor to the film too far uphill, by a mean 1.6 to 1.9 eV a molecule (47% to 57% of the mean size). Their spread doesn't show this error, and how it's shared among the steps is unknown.", "A random 162 steps were searched again on PET-MAD alone, about three times as hard and from another seed. In rev-vdW-DF2 its top was over 0.1 eV lower (about 14% of a typical barrier) in 24, and that much higher in 11. Only 10 of the lower ones were converged saddles that lead to the products, and those were at most 0.5 eV lower.", "As a test of the program alone, VASP made r²SCAN+rVV10 single points on the same structures for 1099 steps of smaller fragments without spin. Its barriers differed from our DFT code's by a mean 0.004 eV (0.6% of their mean size), and by at most 0.03."], "outcome": "The top is a saddle that was converged on DFT's forces, with a negative curvature along its mode. DFT relaxations from its two sides gave the structures before and after it. Those could stop at 0.05 eV/Å, so either may be a shelf and no true minimum.", "top_above_the_reactants_eV": {"rev-vdW-DF2": 0.08, "r²SCAN+rVV10": 0.12, "optB88-vdW": 0.09, "RPBE": 0.09, "range": "0.04 eV, of values near zero (0.04 eV without RPBE)"}, "top_above_the_free_molecule_eV": {"rev-vdW-DF2": -1.79, "r²SCAN+rVV10": -1.88, "optB88-vdW": -1.79, "RPBE": -0.84, "range": "1.04 eV, 66% of their mean size (0.09 eV without RPBE)", "signs": "agree"}, "reaction_energy_eV": {"rev-vdW-DF2": 0.09, "r²SCAN+rVV10": 0.11, "optB88-vdW": 0.1, "RPBE": 0.01, "range": "0.10 eV, of values near zero (0.02 eV without RPBE)", "signs": "too near zero to tell"}, "rates": {"about": "By transition-state theory, at kT/h over the highest in free energy of the top and the two sides, with no tunnelling, diffusion or count of equivalent paths. Where two fragments meet, a constant is per site, and is to be multiplied by both coverages. The adsorbate's atoms vibrate harmonically on a rigid slab, with imaginary modes and those under 50 cm⁻¹ raised to that, which understates the entropy of what is loosely bound.", "°C": [200, 300, 400], "forward": {"rev-vdW-DF2_zero_point_change_to_the_top_eV": 0.0, "rev-vdW-DF2_prefactor_over_the_top_at_300_°C_per_s": "2.9e+12", "log10_rate_constant_per_s": {"rev-vdW-DF2": [11.6, 11.8, 11.9], "r²SCAN+rVV10": [11.3, 11.5, 11.6], "optB88-vdW": [11.5, 11.7, 11.8], "RPBE": [11.5, 11.7, 11.8], "range": [0.3, 0.3, 0.3], "range_without_RPBE": [0.3, 0.3, 0.3]}}, "backward": {"rev-vdW-DF2_zero_point_change_to_the_top_eV": 0.0, "rev-vdW-DF2_prefactor_over_the_top_at_300_°C_per_s": "8.5e+11", "log10_rate_constant_per_s": {"rev-vdW-DF2": [12.0, 12.0, 12.0], "r²SCAN+rVV10": [11.9, 11.9, 11.9], "optB88-vdW": [12.1, 12.0, 12.0], "RPBE": [11.1, 11.2, 11.3], "range": [1.0, 0.8, 0.7], "range_without_RPBE": [0.2, 0.1, 0.1]}}, "from_the_gas": {"about": "Of an ideal gas that is trapped at every collision, and then either leaves or takes this step, on 15 sites a nm².", "collisions_per_site_and_s_at_10_Pa": [5500.0, 5000.0, 4600.0], "log10_chance_per_collision": {"rev-vdW-DF2": [0.0, 0.0, 0.0], "r²SCAN+rVV10": [0.0, 0.0, 0.0], "optB88-vdW": [0.0, 0.0, 0.0], "RPBE": [0.0, 0.0, -0.1], "range": [0.0, 0.0, 0.1], "range_without_RPBE": [0.0, 0.0, 0.0]}}}, "in_rev-vdW-DF2": {"apart": {"Al(C2H5)Br2*": "Al to 4 Al and 1 Ti; Br to 1 Al (×2)", "Al(C2H5)Br*": "Al to 4 Al and 1 Ti; Br to 1 Al", "Br*": "Br to 2 Al"}, "along_the_path": {"before": {"eV_against_the_top_on_the_structures_mesh": -0.07, "parting_Al1–Br3_Å": 2.65, "bonded": "Al to 4 Al and 1 Ti; Br to 1 Al (×2)"}, "top": {"eV_against_the_top_on_the_structures_mesh": 0.0, "parting_Al1–Br3_Å": 3.21, "bonded": "Al to 4 Al and 1 Ti; Br to 1 Al; Br to 2 Al"}, "after": {"eV_against_the_top_on_the_structures_mesh": -0.04, "parting_Al1–Br3_Å": 3.64, "bonded": "Al to 4 Al and 1 Ti; Br to 1 Al; Br to 2 Al"}}, "at_the_top": {"bonds_to_the_slab_Å": {"Al1–Ti(s)": [2.68], "Al1–Al(s)": [2.87, 2.89, 2.92, 2.95], "Br2–Al(s)": [2.51], "Br3–Al(s)": [2.48, 3.01]}, "own_bonds_Å": {"Al1–Br2": 2.61, "Al1–C4": 1.99, "C4–C7": 1.53}, "bader_charge_e": -1.25, "bader_charges_e": {"Al1": 1.03, "Br2": -0.81, "Br3": -0.76, "C4": -0.65, "C7": 0.02}, "work_function_eV": {"clean": 4.29, "with_it": 4.65}, "d_band_centre_of_the_bonded_atoms_when_clean_eV": 1.13, "largest_move_of_a_slab_atom_Å": 0.19, "wavenumbers_cm-1": "35i 33 40 53 67 76 99 128 140 142 187 208 242 272 571 608 893 930 977 1156 1203 1357 1384 1440 1449 2893 2909 2951 2967 2975", "structure_Å": "Al1 0.00 0.00 1.45; Br2 1.92 -1.31 2.64; Br3 -2.01 -2.33 2.37; C4 -0.65 0.99 3.05; H5 -1.71 1.27 2.90; H6 -0.64 0.28 3.89; C7 0.19 2.23 3.38; H8 0.17 2.97 2.55; H9 -0.18 2.75 4.28; H10 1.25 1.97 3.56; Ti(s) 0.01 -0.01 -1.23; Al(s) 2.13 -1.42 0.14; Al(s) -2.15 -1.37 0.09; Al(s) 2.08 1.42 -0.02; Al(s) -2.13 1.40 -0.03; Al(s) -2.06 -4.22 0.02"}}, "notes": ["No barrier was sought between the gas and its adsorbed state."], "run_times": ["a search for a fragment's poses with the learned potential PET-MAD (94 atoms): 723 s on 16 vCPUs (Intel Xeon).", "a search for a step's saddles with the learned potential PET-MAD (94 atoms): 484 s on 16 vCPUs (Intel Xeon).", "rev-vdW-DF2 search for a saddle and its ends in our DFT code, with the learned potential PET-MAD choosing the steps, 2 runs (94 atoms): 304 to 2,555 s each on 16 vCPUs (Intel Xeon).", "rev-vdW-DF2 relaxation of a slab in our DFT code (84 atoms): 24 s on 16 vCPUs (AMD EPYC).", "rev-vdW-DF2 single point on a slab in our DFT code, with a search for lower electronic states, 3 runs (84 to 94 atoms): 22 to 582 s each on 16 vCPUs (AMD EPYC, Intel Xeon).", "r²SCAN+rVV10 single point on a slab in our DFT code, with a search for lower electronic states, 2 runs (84 to 94 atoms): 122 to 159 s each on 16 vCPUs (AMD EPYC).", "optB88-vdW single point on a slab in our DFT code, with a search for lower electronic states, 2 runs (84 to 94 atoms): 37 to 107 s each on 16 vCPUs (AMD EPYC, Intel Xeon).", "RPBE single point on a slab in our DFT code, with a search for lower electronic states, 2 runs (84 to 94 atoms): 27 to 103 s each on 16 vCPUs (AMD EPYC, Intel Xeon).", "searches for saddles and their ends with a learned potential, and not DFT (94 atoms): 27 s on one shared H100.", "rev-vdW-DF2 force constants of an adsorbate by finite differences in our DFT code, 2 runs (94 atoms): 596 to 1,206 s each on 16 vCPUs (Intel Xeon)."]}